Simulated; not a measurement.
{"formula": "InAlO3", "space_group": "Pnma", "property": "spin–orbit splittings at the band edges", "method": {"name": "r²SCAN with spin–orbit coupling", "program": "dft", "known_error": "In our tests on 11 semiconductors with no atom heavier than tellurium, r²SCAN's split-off energies were typically 5% under the measured ones (in Carrier and Wei, arXiv:cond-mat/0403409), while its gaps are usually too narrow, and its spin splittings have had only one test against measurement (Sakano et al., arXiv:1205.3005)."}, "notes": ["The bands, and so the gap, were made self-consistent with spin–orbit coupling, with no atom moved.", "The crystal has an inversion, which with time reversal keeps every level twofold, so no band's spins are split.", "Coordinates of k are in the reciprocal axes of the conventional cell.", "The remaining notes are on the crystal's structure and ground state.", "The gap in r²SCAN is typically 20 to 30% too narrow, by our tests."], "caution": "The crystal's structure or ground state is in some doubt; see the notes after the results.", "structure": {"cell": {"a": 5.243, "b": 7.387, "c": 5.054}, "sites": [["In", "4c", 0.0562, 0.25, 0.4817], ["Al", "4a", 0, 0, 0], ["O", "4c", 0.4557, 0.25, 0.6113], ["O", "8d", 0.2006, 0.5587, 0.6973]], "relaxed_in": "r²SCAN", "starting_structure": "a calculated one from the Open Quantum Materials Database"}, "values": {"r²SCAN_gap_without_the_coupling_eV": 3.21, "r²SCAN_gap_with_the_coupling_eV": 3.21, "valence_top_at": "near k = (0, 0.08, 0)", "conduction_bottom_at": "Γ", "valence_spin_splitting_meV": 0, "valence_spin_splitting_coefficient_α_eV_Å": 0, "conduction_spin_splitting_meV": 0, "conduction_spin_splitting_coefficient_α_eV_Å": 0}, "ground_state": {"method": "r²SCAN", "program": "dft", "energy_above_hull_meV_per_atom": 47, "magnetic_order": "none"}, "notes_on_the_results": {"notes": ["Without the coupling, neither edge is a threefold level that lies clear of the other bands, so no split-off energy is given.", "The remaining notes are on the crystal's structure and ground state.", "Another structure of this formula, one from the Materials Project in space group P6_3/mmc, lies 15 meV per atom below the crystal."]}, "run_times": {"this_property": ["r²SCAN+SOC single point with band energies (20 atoms, 75 k-points, with a search for the band edges over many further k-points): 12 s on 16 vCPUs (AMD EPYC)."]}}